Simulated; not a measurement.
{"conductor": "Hf (hcp)", "boundary": "(21-31) twin boundary", "disorientation_deg": 32, "series": ["The resistance of grain boundaries in Hf (hcp): twins by 180° about the boundary's normal", "The resistance of the (21-31) twin boundary in hcp conductors"], "method": "Landauer transmission at zero bias between two semi-infinite perfect crystals, from plane-wave PAW DFT in our DFT code, in r²SCAN, PBEsol, LAK (the meta-GGA of Lebeda, Aschebrock and Kümmel) and PBEsol+SOC (with spin–orbit coupling), all on one structure. The junction's potential comes from a slab of 221 atoms, with about 15 Å or more of each crystal, k-points that span 38 Å or more, a Gaussian smearing of 0.1 eV and no search for lower electronic states. Each crystal's potential comes from a bulk run of its own. The plane waves fade out smoothly around 330 eV in r²SCAN, 300 eV in PBEsol, 570 eV in LAK and 300 eV in PBEsol+SOC. The conductance per area, G, is averaged over the electrons' energies at 300 K, with the atoms at rest, and is summed over 372 inequivalent k-points in r²SCAN, which the program refined. With G₁ and G₂ the perfect crystals' ballistic conductances, the specific resistance is 1/G − (1/G₁ + 1/G₂)/2, a formula that takes the arriving electrons' directions to be randomised. 1 fΩ m² is 10⁻¹⁵ Ω m². In r²SCAN, PBEsol, LAK and PBEsol+SOC we left out the program's second self-consistent run, at 300 K and on refined k-points.", "structure_found_by": "The clean boundary is flat, ordered and at 0 K. 5,110 trials on interatomic potentials, ranked by the learned potential PET-MAD, proposed its forms. r²SCAN relaxed the best in a periodic bicrystal, whose boundaries are about 14 Å apart, and this is the lowest that ended soundly, or the simplest that ties with it. It was then set between two perfect crystals at r²SCAN's lattice, which were held at the offset of that bicrystal's grains, and r²SCAN relaxed the 26 Å between them again, in a slab with about 7 Å or more of each.", "tests": "On 15 ordered grain boundaries in 11 conductors, 25 Å of each crystal in the slab changed the resistance by at most 0.5%. Relaxing a region about 10 Å thicker around each of those boundaries changed its resistance by at most 2%. As a second code, SIESTA with TBtrans repeated 200 of our smaller ordered boundaries in PBEsol, on the same structures and by the same formula. Of those, 95 had a guest, and 183 were drawn at random. It gave no result on 2 more. Our DFT code's whole resistance differed from SIESTA's by a median 1.3%, and by at most 20%.", "lab_check": "This method missed its lab check. As a share of what measured polycrystals show for each boundary crossed, which is itself uncertain by up to twofold, the median resistance of clean coincidence boundaries was about 90% in Al, 20% in Cu and 20% in Ni. Against less certain measurements it was about 50% in Au and 80% in Mo. Aluminium's coherent twin resisted 9 times as much as in its one measurement, in each of two programs. Earlier studies by this method missed too, as real boundaries in bulk metals resisted more than the calculated ones.", "doubts": ["Some of these results are doubtful; see the notes after them."], "results": {"r²SCAN": {"specific_resistance_fOhm_m2": 3.1, "conductance_per_fOhm_m2": 0.1986, "perfect_crystal's_ballistic_conductance_per_fOhm_m2": 0.516, "percent_of_channels_reflected": 61.5, "program's_estimate_of_the_k_sum's_error_in_the_conductance_percent": 0.8}, "PBEsol": {"specific_resistance_fOhm_m2": 2.85, "conductance_per_fOhm_m2": 0.2106, "perfect_crystal's_ballistic_conductance_per_fOhm_m2": 0.527, "percent_of_channels_reflected": 60.0, "program's_estimate_of_the_k_sum's_error_in_the_conductance_percent": 0.8}, "LAK": {"specific_resistance_fOhm_m2": 3.36, "conductance_per_fOhm_m2": 0.1879, "perfect_crystal's_ballistic_conductance_per_fOhm_m2": 0.509, "percent_of_channels_reflected": 63.1, "program's_estimate_of_the_k_sum's_error_in_the_conductance_percent": 0.8}, "PBEsol+SOC": {"specific_resistance_fOhm_m2": 2.92, "conductance_per_fOhm_m2": 0.2043, "perfect_crystal's_ballistic_conductance_per_fOhm_m2": 0.507, "percent_of_channels_reflected": 59.7, "program's_estimate_of_the_k_sum's_error_in_the_conductance_percent": 0.8}}, "range_across_methods_as_percent_of_their_mean": 16.6, "resistivity_that_one_such_boundary_across_a_line_every_10_nm_would_add_uOhm_cm": {"r²SCAN": 31.0, "PBEsol": 28.5, "LAK": 33.6, "PBEsol+SOC": 29.2}, "copper_calculated_likewise": {"boundary": "Σ5 (210)[001] symmetric tilt boundary", "specific_resistance_fOhm_m2": {"r²SCAN": 0.142, "PBEsol": 0.14, "LAK": 0.146}, "this_boundary's_over_that": {"r²SCAN": 22, "PBEsol": 20, "LAK": 23}}, "the_boundary": {"about": "In r²SCAN, for the clean boundary in the periodic bicrystal. A bond joins atoms within 3.84 Å. An atom is disturbed if its neighbours lie, as a root mean square, over a tenth of the shortest bond from their places in either grain. The grains are distorted even in their middles, so the bicrystal's two boundaries interact. ", "lattice_constants_A": [3.198, 3.198, 5.047], "energy_J_m2": 0.892, "excess_volume_A3_per_A2": 0.07, "repeat's_area_A2": 87.2, "the_boundary's_plane_is": "no mirror or glide plane", "disturbed_atoms_per_nm2": 31.0, "net_bonds_missing_per_nm2": 8.0, "shortest_distances_A": {"bicrystal": {"Hf–Hf": 2.79}, "bulk": {"Hf–Hf": 3.13}}}, "its_electrons": {"method": "r²SCAN", "percent_reflected_at_0.15_eV_below_the_Fermi_level_at_it_and_0.15_eV_above": [61, 62, 62]}, "structure": {"repeat_in_the_plane_A": [[5.9747, 0.0, 0.0], [2.5866, 14.5998, 0.0]], "lower_crystal": {"fills_the_heights_below_A": 0.711, "vectors_A": [[5.9747, 0.0, 0.0], [-1.6941, 7.2999, 0.0], [1.7123, 2.4995, 1.0251]], "atoms_A": [["Hf", 2.846, 6.361, 6.434], ["Hf", 4.121, 3.512, 6.263]]}, "atoms_between_A": [["Hf", 4.122, 5.616, 1.143], ["Hf", 2.421, 12.914, 1.13], ["Hf", 2.85, 8.467, 1.305], ["Hf", 4.539, 1.173, 1.312], ["Hf", 5.84, 8.114, 2.172], ["Hf", 1.548, 0.819, 2.16], ["Hf", 4.553, 10.966, 2.323], ["Hf", 6.251, 3.671, 2.345], ["Hf", 7.542, 10.608, 3.187], ["Hf", 3.259, 3.325, 3.196], ["Hf", 6.26, 13.471, 3.351], ["Hf", 2.001, 6.172, 3.374], ["Hf", 3.271, 13.113, 4.192], ["Hf", 4.998, 5.816, 4.235], ["Hf", 5.389, 1.374, 4.381], ["Hf", 3.712, 8.657, 4.378], ["Hf", 2.388, 1.026, 5.232], ["Hf", 6.695, 8.315, 5.28], ["Hf", 1.147, 3.874, 5.446], ["Hf", 5.408, 11.156, 5.386], ["Hf", 4.152, 3.529, 6.267], ["Hf", 2.428, 10.798, 6.25], ["Hf", 2.857, 6.384, 6.443], ["Hf", 7.1, 13.682, 6.395], ["Hf", 4.109, 13.302, 7.237], ["Hf", 5.858, 6.024, 7.338], ["Hf", 4.526, 8.848, 7.474], ["Hf", 6.214, 1.551, 7.483], ["Hf", 3.187, 1.246, 8.3], ["Hf", 6.287, 11.344, 8.403], ["Hf", 1.523, 8.471, 8.397], ["Hf", 2.086, 4.118, 8.476], ["Hf", 3.338, 10.999, 9.334], ["Hf", 7.905, 13.867, 9.396], ["Hf", 5.132, 3.729, 9.384], ["Hf", 3.769, 6.589, 9.529], ["Hf", 4.842, 13.474, 10.223], ["Hf", 6.752, 6.192, 10.584], ["Hf", 5.413, 9.024, 10.733], ["Hf", 1.154, 1.715, 10.77], ["Hf", 4.14, 1.464, 11.221], ["Hf", 7.075, 11.598, 11.255], ["Hf", 2.459, 8.778, 11.326], ["Hf", 2.842, 4.148, 11.33], ["Hf", 2.624, 13.954, 12.501], ["Hf", 4.387, 6.784, 12.583], ["Hf", 3.978, 11.229, 12.648], ["Hf", 5.435, 3.769, 12.737], ["Hf", 5.627, 13.814, 13.054], ["Hf", 2.712, 2.131, 13.725], ["Hf", 1.902, 5.276, 13.711], ["Hf", 6.894, 8.408, 13.81], ["Hf", 6.887, 11.386, 14.021], ["Hf", 5.828, 1.522, 14.711], ["Hf", 4.051, 8.996, 14.744], ["Hf", 3.842, 13.228, 15.154], ["Hf", 5.562, 6.331, 15.262], ["Hf", 4.037, 3.783, 15.809], ["Hf", 6.991, 13.704, 15.895], ["Hf", 2.619, 6.592, 16.068], ["Hf", 2.38, 10.926, 16.343], ["Hf", 1.048, 3.871, 16.526], ["Hf", 2.327, 1.14, 16.849], ["Hf", 5.349, 11.233, 16.829], ["Hf", 6.572, 8.549, 17.026], ["Hf", 5.311, 1.521, 17.781], ["Hf", 3.628, 8.726, 17.984], ["Hf", 4.882, 5.856, 18.085], ["Hf", 3.205, 13.266, 18.107], ["Hf", 6.188, 13.614, 18.879], ["Hf", 3.087, 3.45, 18.956], ["Hf", 1.85, 6.316, 18.923], ["Hf", 7.394, 10.727, 19.163], ["Hf", 6.109, 3.748, 19.893], ["Hf", 4.424, 11.095, 19.932], ["Hf", 1.439, 0.955, 20.037], ["Hf", 5.712, 8.251, 20.16], ["Hf", 2.724, 8.581, 21.006], ["Hf", 4.428, 1.301, 20.895], ["Hf", 3.997, 5.715, 21.1], ["Hf", 2.308, 13.049, 21.148], ["Hf", 6.981, 6.066, 21.971], ["Hf", 5.297, 13.407, 21.946], ["Hf", 2.293, 3.23, 22.103], ["Hf", 6.559, 10.545, 22.176], ["Hf", 5.278, 3.587, 22.989], ["Hf", 3.58, 10.888, 23.009], ["Hf", 0.579, 0.753, 23.146], ["Hf", 4.857, 8.021, 23.195], ["Hf", 3.569, 1.092, 24.001], ["Hf", 1.864, 8.388, 24.036], ["Hf", 7.417, 12.844, 24.198], ["Hf", 3.141, 5.533, 24.181], ["Hf", 4.434, 13.199, 25.035], ["Hf", 6.129, 5.88, 25.054], ["Hf", 5.708, 10.342, 25.232], ["Hf", 1.438, 3.036, 25.203], ["Hf", 2.724, 10.696, 26.074], ["Hf", 4.424, 3.391, 26.066], ["Hf", 3.998, 7.835, 26.249], ["Hf", 5.694, 0.544, 26.24]], "upper_crystal": {"fills_the_heights_above_A": 26.669, "vectors_A": [[-5.9747, 0.0, 0.0], [1.6941, -7.2999, 0.0], [-1.7123, -2.4995, 1.0251]], "atoms_A": [["Hf", 5.715, 8.238, 20.091], ["Hf", 4.44, 11.088, 19.921]]}}, "notes_on_the_results": {"doubts": ["The bicrystal in which it was searched was distorted even in its grains' middles, so thicker grains may have another form."]}, "run_times": ["r²SCAN relaxation between two leads, in our DFT code (157 atoms): 1,394 s on 32 vCPUs (AMD EPYC 9755).", "r²SCAN transmission in our DFT code (221 atoms): 11,766 s on 32 vCPUs (AMD EPYC 9755).", "PBEsol transmission in our DFT code (221 atoms): 9,000 s on 32 vCPUs (AMD EPYC 9755).", "LAK transmission in our DFT code, in which at least one calculation stopped for want of memory: 577 s on 32 vCPUs (AMD EPYC 9755).", "LAK transmission in our DFT code (221 atoms): 583 s on one H100.", "transmission in our DFT code, with no result as it ran out of memory: 297 s on one H100.", "PBEsol+SOC transmission in our DFT code, in which at least one calculation stopped for want of memory: 809 s on 32 vCPUs (Intel Xeon).", "PBEsol+SOC transmission in our DFT code (221 atoms): 3,314 s on one H100."]}